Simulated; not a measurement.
{"series": "A molecule breaks one of a surface atom's bonds (the etchant: HF; the proton's relay: none; the surface: Ge(110), with one H on each top Ge atom; the site: 1; the atom's end groups: (OH); the atom's bonds to the solid: 3; the kind of bond: one to the solid)", "what_changes": "the bond", "about": "These values are gathered from the members' own records, and the series may have further members that aren't given here. A pair of members is compared in the methods that have both. The methods disagree on it if two put it in opposite orders, each by more than any stated margin, and it's otherwise too close to tell if one is within that margin. Signs are counted likewise. A percentage is null where the mean size is within the margin. Agreement between methods doesn't show that they're right.", "quantities": [{"quantity": "the barrier from the lowest earlier minimum on the surface to the saddle, in eV", "methods_and_checks": ["Plane-wave PAW DFT on slabs in VASP 6.6.1, with no zero-point terms. A learned potential proposed the structures, r²SCAN+rVV10 converged them, and any other method is a single point on those. Where 17 saddles from the same search were set against experiments, mostly for small molecules on silicon and metals, r²SCAN+rVV10's energy from the gas was off by 0.38 eV on average (70% of their mean size), and too low in 16. Against seven measured activation energies of eliminations from silanes, halodisilanes and germanes in the gas, r²SCAN+rVV10 with zero-point terms was off by 0.18 eV on average (8%), and missed our mark on the changes between like reactions (0.28 eV off, or about 100% of their mean size). On those molecules ωB97M-V (7%) and CCSD(T) (5%) met our marks. The highest step of one atom's removal didn't predict the measured activation energies of eight whole etches of Si and SiO₂, and missed our mark. Three of those, all by halogens or their atoms, had a stage for which no path to a stable product was found, and the other five were off by 0.8 eV on average (about 80%). These checks, and any counts of repeated searches, are from calculations in our DFT code, another code. The quickest 26 of 28 steps that were searched afresh in both codes had the same sort of outcome, though in one a search found only a part of the path. Their r²SCAN+rVV10 barriers and other energies differed by a mean 0.018 eV (under 2%), and by at most 0.05 eV but for two reaction energies (0.13 and 0.28 eV), whose searches probably found different products. The other 2 weren't compared. RPBE has no dispersion term, so can put a state that dispersion binds, as it does a large adsorbed molecule, far too high. The methods' agreement is therefore also counted without it. A value “on a cluster” is a hybrid's on the slab, corrected to the named method on a cluster that is cut from it, and so isn't independent of that hybrid's."], "agreement": {"margin": 0.03, "all methods but RPBE and ωB97M-V on a cluster": {"on_each_pair's_order": {"agree": 1, "disagree": 0}}, "all methods": {"on_each_pair's_order": {"agree": 1, "disagree": 0}}, "HSE06-D3(BJ) against r²SCAN+rVV10": {"on_each_pair's_order": {"agree": 1, "disagree": 0}, "mean_difference": 0.195, "mean_absolute_difference_as_percent_of_the_mean_size": 9.8}, "rev-vdW-DF2 against r²SCAN+rVV10": {"on_each_pair's_order": {"agree": 1, "disagree": 0}, "mean_difference": -0.125, "mean_absolute_difference_as_percent_of_the_mean_size": 6.3}, "RPBE against r²SCAN+rVV10": {"on_each_pair's_order": {"agree": 1, "disagree": 0}, "mean_difference": -0.005, "mean_absolute_difference_as_percent_of_the_mean_size": 3.8}, "ωB97M-V on a cluster against r²SCAN+rVV10": {"on_each_pair's_order": {"agree": 1, "disagree": 0}, "mean_difference": 0.23, "mean_absolute_difference_as_percent_of_the_mean_size": 11.6}}}, {"quantity": "the largest rise on the whole way from the reactants to the products, any desorption included, in eV", "methods_and_checks": ["Plane-wave PAW DFT on slabs in VASP 6.6.1, with no zero-point terms. A learned potential proposed the structures, r²SCAN+rVV10 converged them, and any other method is a single point on those. Where 17 saddles from the same search were set against experiments, mostly for small molecules on silicon and metals, r²SCAN+rVV10's energy from the gas was off by 0.38 eV on average (70% of their mean size), and too low in 16. Against seven measured activation energies of eliminations from silanes, halodisilanes and germanes in the gas, r²SCAN+rVV10 with zero-point terms was off by 0.18 eV on average (8%), and missed our mark on the changes between like reactions (0.28 eV off, or about 100% of their mean size). On those molecules ωB97M-V (7%) and CCSD(T) (5%) met our marks. The highest step of one atom's removal didn't predict the measured activation energies of eight whole etches of Si and SiO₂, and missed our mark. Three of those, all by halogens or their atoms, had a stage for which no path to a stable product was found, and the other five were off by 0.8 eV on average (about 80%). These checks, and any counts of repeated searches, are from calculations in our DFT code, another code. The quickest 26 of 28 steps that were searched afresh in both codes had the same sort of outcome, though in one a search found only a part of the path. Their r²SCAN+rVV10 barriers and other energies differed by a mean 0.018 eV (under 2%), and by at most 0.05 eV but for two reaction energies (0.13 and 0.28 eV), whose searches probably found different products. The other 2 weren't compared. RPBE has no dispersion term, so can put a state that dispersion binds, as it does a large adsorbed molecule, far too high. The methods' agreement is therefore also counted without it. A value “on a cluster” is a hybrid's on the slab, corrected to the named method on a cluster that is cut from it, and so isn't independent of that hybrid's."], "agreement": {"margin": 0.03, "all methods but RPBE and ωB97M-V on a cluster": {"on_each_pair's_order": {"agree": 1, "disagree": 0}}, "all methods": {"on_each_pair's_order": {"agree": 1, "disagree": 0}}, "HSE06-D3(BJ) against r²SCAN+rVV10": {"on_each_pair's_order": {"agree": 1, "disagree": 0}, "mean_difference": 0.195, "mean_absolute_difference_as_percent_of_the_mean_size": 9.8}, "rev-vdW-DF2 against r²SCAN+rVV10": {"on_each_pair's_order": {"agree": 1, "disagree": 0}, "mean_difference": -0.125, "mean_absolute_difference_as_percent_of_the_mean_size": 6.3}, "RPBE against r²SCAN+rVV10": {"on_each_pair's_order": {"agree": 1, "disagree": 0}, "mean_difference": -0.005, "mean_absolute_difference_as_percent_of_the_mean_size": 3.8}, "ωB97M-V on a cluster against r²SCAN+rVV10": {"on_each_pair's_order": {"agree": 1, "disagree": 0}, "mean_difference": 0.23, "mean_absolute_difference_as_percent_of_the_mean_size": 11.6}}}, {"quantity": "the saddle's energy from the gas, in eV", "methods_and_checks": ["Plane-wave PAW DFT on slabs in VASP 6.6.1, with no zero-point terms. A learned potential proposed the structures, r²SCAN+rVV10 converged them, and any other method is a single point on those. Where 17 saddles from the same search were set against experiments, mostly for small molecules on silicon and metals, r²SCAN+rVV10's energy from the gas was off by 0.38 eV on average (70% of their mean size), and too low in 16. Against seven measured activation energies of eliminations from silanes, halodisilanes and germanes in the gas, r²SCAN+rVV10 with zero-point terms was off by 0.18 eV on average (8%), and missed our mark on the changes between like reactions (0.28 eV off, or about 100% of their mean size). On those molecules ωB97M-V (7%) and CCSD(T) (5%) met our marks. The highest step of one atom's removal didn't predict the measured activation energies of eight whole etches of Si and SiO₂, and missed our mark. Three of those, all by halogens or their atoms, had a stage for which no path to a stable product was found, and the other five were off by 0.8 eV on average (about 80%). These checks, and any counts of repeated searches, are from calculations in our DFT code, another code. The quickest 26 of 28 steps that were searched afresh in both codes had the same sort of outcome, though in one a search found only a part of the path. Their r²SCAN+rVV10 barriers and other energies differed by a mean 0.018 eV (under 2%), and by at most 0.05 eV but for two reaction energies (0.13 and 0.28 eV), whose searches probably found different products. The other 2 weren't compared. RPBE has no dispersion term, so can put a state that dispersion binds, as it does a large adsorbed molecule, far too high. The methods' agreement is therefore also counted without it. A value “on a cluster” is a hybrid's on the slab, corrected to the named method on a cluster that is cut from it, and so isn't independent of that hybrid's."], "agreement": {"margin": 0.03, "all methods but RPBE and ωB97M-V on a cluster": {"on_each_pair's_order": {"agree": 1, "disagree": 0}}, "all methods": {"on_each_pair's_order": {"agree": 1, "disagree": 0}}, "HSE06-D3(BJ) against r²SCAN+rVV10": {"on_each_pair's_order": {"agree": 1, "disagree": 0}, "mean_difference": 0.215, "mean_absolute_difference_as_percent_of_the_mean_size": 15.0}, "rev-vdW-DF2 against r²SCAN+rVV10": {"on_each_pair's_order": {"agree": 1, "disagree": 0}, "mean_difference": -0.095, "mean_absolute_difference_as_percent_of_the_mean_size": 6.6}, "RPBE against r²SCAN+rVV10": {"on_each_pair's_order": {"agree": 1, "disagree": 0}, "mean_difference": 0.235, "mean_absolute_difference_as_percent_of_the_mean_size": 16.4}, "ωB97M-V on a cluster against r²SCAN+rVV10": {"on_each_pair's_order": {"agree": 1, "disagree": 0}, "mean_difference": 0.27, "mean_absolute_difference_as_percent_of_the_mean_size": 18.8}}}, {"quantity": "the adsorption energy, in eV", "methods_and_checks": ["Plane-wave PAW DFT on slabs in VASP 6.6.1, with no zero-point terms. A learned potential proposed the structures, r²SCAN+rVV10 converged them, and any other method is a single point on those. Where 17 saddles from the same search were set against experiments, mostly for small molecules on silicon and metals, r²SCAN+rVV10's energy from the gas was off by 0.38 eV on average (70% of their mean size), and too low in 16. Against seven measured activation energies of eliminations from silanes, halodisilanes and germanes in the gas, r²SCAN+rVV10 with zero-point terms was off by 0.18 eV on average (8%), and missed our mark on the changes between like reactions (0.28 eV off, or about 100% of their mean size). On those molecules ωB97M-V (7%) and CCSD(T) (5%) met our marks. The highest step of one atom's removal didn't predict the measured activation energies of eight whole etches of Si and SiO₂, and missed our mark. Three of those, all by halogens or their atoms, had a stage for which no path to a stable product was found, and the other five were off by 0.8 eV on average (about 80%). These checks, and any counts of repeated searches, are from calculations in our DFT code, another code. The quickest 26 of 28 steps that were searched afresh in both codes had the same sort of outcome, though in one a search found only a part of the path. Their r²SCAN+rVV10 barriers and other energies differed by a mean 0.018 eV (under 2%), and by at most 0.05 eV but for two reaction energies (0.13 and 0.28 eV), whose searches probably found different products. The other 2 weren't compared. RPBE has no dispersion term, so can put a state that dispersion binds, as it does a large adsorbed molecule, far too high. The methods' agreement is therefore also counted without it. A value “on a cluster” is a hybrid's on the slab, corrected to the named method on a cluster that is cut from it, and so isn't independent of that hybrid's."], "agreement": {"margin": 0.03, "all methods but RPBE and ωB97M-V on a cluster": {"on_each_pair's_order": {"agree": 0, "disagree": 0, "too_close_to_tell": 1}}, "all methods": {"on_each_pair's_order": {"agree": 0, "disagree": 0, "too_close_to_tell": 1}}, "HSE06-D3(BJ) against r²SCAN+rVV10": {"on_each_pair's_order": {"agree": 0, "disagree": 0, "too_close_to_tell": 1}, "mean_difference": 0.02, "mean_absolute_difference_as_percent_of_the_mean_size": 3.6}, "rev-vdW-DF2 against r²SCAN+rVV10": {"on_each_pair's_order": {"agree": 0, "disagree": 0, "too_close_to_tell": 1}, "mean_difference": 0.025, "mean_absolute_difference_as_percent_of_the_mean_size": 4.5}, "RPBE against r²SCAN+rVV10": {"on_each_pair's_order": {"agree": 0, "disagree": 0, "too_close_to_tell": 1}, "mean_difference": 0.245, "mean_absolute_difference_as_percent_of_the_mean_size": 44.5}, "ωB97M-V on a cluster against r²SCAN+rVV10": {"on_each_pair's_order": {"agree": 0, "disagree": 0, "too_close_to_tell": 1}, "mean_difference": 0.04, "mean_absolute_difference_as_percent_of_the_mean_size": 7.3}}}, {"quantity": "the reaction energy, in eV"}]}